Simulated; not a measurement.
{"series": "Selective deposition: Cu(hfac)₂ [bis(hexafluoroacetylacetonato)copper] on each surface", "what_changes": "the surface", "about": "These values are gathered from the members' own records, and the series may have further members that aren't given here. A pair of members is compared in the methods that have both. The methods disagree on it if two put it in opposite orders, each by more than any stated margin, and it's otherwise too close to tell if one is within that margin. Signs are counted likewise. A percentage is null where the mean size is within the margin. Agreement between methods doesn't show that they're right.", "quantities": [{"quantity": "the whole molecule's adsorption energy, in eV", "methods_and_checks": ["Plane-wave PAW DFT on slabs in the DFT code. Learned potentials proposed the structures, r²SCAN+rVV10 converged them, and any other method is a single point on those. Energies have no zero-point terms. The fastest of the searched reactions is taken for each member, by transition-state theory at 250 °C and 10 Pa, so its sort can change along the series. No rate can exceed the gas's collisions with a site. A star marks what is bound to the surface, and an amorphous face is one small patch, whose sites may not be typical. A product can fall back until its by-product leaves, or until a further step uses it up, which is assumed to take a second. An H atom that splits off an arriving molecule on a metal is assumed not to return. This method's transition states missed our check against measurements: r²SCAN+rVV10 put 18 of 19, mostly of small molecules on silicon and metals, lower against the gas than experiments do, and was off by 0.38 eV on average (76% of their mean size, or 3.7 decades in a rate at 250 °C), and rev-vdW-DF2 by 0.30 eV (59%). A second check judged r²SCAN+rVV10's mean errors by pass marks that we fixed beforehand. Its measurements are mostly of small molecules, and its desorptions mostly of weakly bound ones, near 200 K. The 55 free-energy barriers to desorption from metals were 22% off, mostly too high, which passes, but is no better than guessing one value for all (rev-vdW-DF2 was 30% off, mostly too low, and misses). Without Au and Ag r²SCAN+rVV10's error is 32%, which would miss. The 31 on bare oxides and graphite were 18% off, which passes (rev-vdW-DF2 was 29% off, and misses). The 20 prefactors of desorption were 1.5 decades off, mostly too high, which only just passes, but is no better than guessing one value for all. The 16 free-energy barriers to a first reaction on metals were 26% off, mostly too low, which misses (rev-vdW-DF2 was 26% off, mostly too low, and misses). The 14 free-energy barriers to a layer's decomposition on metals were 51% off, mostly too high, which misses, and is no better than guessing one value for all (rev-vdW-DF2 was 50% off, and misses). The worst was four times too high, in a perfect layer that left its fragments no free site, and 3 more layers gave no value. The 10 chances that a precursor reacts at a collision were 4.2 decades off, too high in 8, which misses, and is no better than guessing one value for all (rev-vdW-DF2 was 4.0 decades off, too high in 8, and misses). About half of those references are our estimates from the dose that saturates a face, whereas the calculation is for its best site. The 12 chances that H₂ or CH₄ reacts at a collision with a metal were 1.6 decades off, too high in 12, which passes (rev-vdW-DF2 was 1.0 decades off, too high in 10, and passes). The 43 full layers' densities were 27% off, which misses. On metals the outcome was right for 42 of 43 molecules that react on heating, and 18 of 27 that leave whole, which misses. Another 5 of its slowest cases hadn't ended. No rate was checked for a precursor of Mo, Ru or Hf, on a native oxide, or for any precursor on a layer. These are calculated steps on ideal slabs, and no forecast of whether or where a film grows, even where the methods agree. A rule that we built on such steps called 22 of 50 published cases of selective deposition rightly (44%), where always saying “no selectivity” gets 25."], "members": [{"member": "amorphous Si₃N₄ with 4.3 NH₂ and 4.3 NH per nm²", "note": "Its cell is the wider one. The lowest pose, at -1.91 eV in r²SCAN+rVV10, has one of the molecule's own bonds open. It isn't taken as the bound molecule, as a reaction's path opens such a bond on its way. That can be easy, and a molecule that settles in that pose is held more firmly, and may face higher barriers, than is given.", "r²SCAN+rVV10": -1.72, "rev-vdW-DF2": -1.35, "optB88-vdW": -1.86, "HSE06-D3(BJ)": -1.62}, {"member": "bare Cu(111)", "note": "Its cell is the wider one. The bound molecule has a bond far longer than in the gas (Cu–O, by 26%), so it's only loosely called whole. The lowest pose, at -2.16 eV in r²SCAN+rVV10, has one of the molecule's own bonds open. It isn't taken as the bound molecule, as a reaction's path opens such a bond on its way. That can be easy, and a molecule that settles in that pose is held more firmly, and may face higher barriers, than is given.", "r²SCAN+rVV10": -1.92, "rev-vdW-DF2": -1.36, "optB88-vdW": -1.8}, {"member": "bare Ru(0001)", "note": "Its cell is the wider one. The bound molecule comes within 2.8 Å of its periodic image, so its energy includes that contact. The bound molecule has a bond far longer than in the gas (Cu–O, by 25%), so it's only loosely called whole.", "r²SCAN+rVV10": -5.53, "rev-vdW-DF2": -4.66, "optB88-vdW": -4.63}, {"member": "methylated amorphous SiO₂ (a model of SiOCH), with 2.8 Si–CH₃ and 1.4 OH per nm²", "note": "Its cell is the wider one.", "r²SCAN+rVV10": -1.28, "rev-vdW-DF2": -0.99, "optB88-vdW": -1.5, "HSE06-D3(BJ)": -1.15, "ωB97M-V": -1.34}]}, {"quantity": "the energy of the fastest reaction's top, from the reactants, in eV", "methods_and_checks": ["Plane-wave PAW DFT on slabs in the DFT code. Learned potentials proposed the structures, r²SCAN+rVV10 converged them, and any other method is a single point on those. Energies have no zero-point terms. The fastest of the searched reactions is taken for each member, by transition-state theory at 250 °C and 10 Pa, so its sort can change along the series. No rate can exceed the gas's collisions with a site. A star marks what is bound to the surface, and an amorphous face is one small patch, whose sites may not be typical. A product can fall back until its by-product leaves, or until a further step uses it up, which is assumed to take a second. An H atom that splits off an arriving molecule on a metal is assumed not to return. This method's transition states missed our check against measurements: r²SCAN+rVV10 put 18 of 19, mostly of small molecules on silicon and metals, lower against the gas than experiments do, and was off by 0.38 eV on average (76% of their mean size, or 3.7 decades in a rate at 250 °C), and rev-vdW-DF2 by 0.30 eV (59%). A second check judged r²SCAN+rVV10's mean errors by pass marks that we fixed beforehand. Its measurements are mostly of small molecules, and its desorptions mostly of weakly bound ones, near 200 K. The 55 free-energy barriers to desorption from metals were 22% off, mostly too high, which passes, but is no better than guessing one value for all (rev-vdW-DF2 was 30% off, mostly too low, and misses). Without Au and Ag r²SCAN+rVV10's error is 32%, which would miss. The 31 on bare oxides and graphite were 18% off, which passes (rev-vdW-DF2 was 29% off, and misses). The 20 prefactors of desorption were 1.5 decades off, mostly too high, which only just passes, but is no better than guessing one value for all. The 16 free-energy barriers to a first reaction on metals were 26% off, mostly too low, which misses (rev-vdW-DF2 was 26% off, mostly too low, and misses). The 14 free-energy barriers to a layer's decomposition on metals were 51% off, mostly too high, which misses, and is no better than guessing one value for all (rev-vdW-DF2 was 50% off, and misses). The worst was four times too high, in a perfect layer that left its fragments no free site, and 3 more layers gave no value. The 10 chances that a precursor reacts at a collision were 4.2 decades off, too high in 8, which misses, and is no better than guessing one value for all (rev-vdW-DF2 was 4.0 decades off, too high in 8, and misses). About half of those references are our estimates from the dose that saturates a face, whereas the calculation is for its best site. The 12 chances that H₂ or CH₄ reacts at a collision with a metal were 1.6 decades off, too high in 12, which passes (rev-vdW-DF2 was 1.0 decades off, too high in 10, and passes). The 43 full layers' densities were 27% off, which misses. On metals the outcome was right for 42 of 43 molecules that react on heating, and 18 of 27 that leave whole, which misses. Another 5 of its slowest cases hadn't ended. No rate was checked for a precursor of Mo, Ru or Hf, on a native oxide, or for any precursor on a layer. These are calculated steps on ideal slabs, and no forecast of whether or where a film grows, even where the methods agree. A rule that we built on such steps called 22 of 50 published cases of selective deposition rightly (44%), where always saying “no selectivity” gets 25."], "members": [{"member": "amorphous Si₃N₄ with 4.3 NH₂ and 4.3 NH per nm²", "note": "N–H* + Cu(hfac)₂ → N–Cu(hfac)* + Hhfac. Its top has no imaginary vibration among the atoms that were moved, so it's very flat, or needs more of the face to move. Its saddle is very loose, or another motion's. In r²SCAN+rVV10 its products lie 0.77 eV above that top, which can matter more to its rate. Its cell is the wider one. The lowest pose, at -1.91 eV in r²SCAN+rVV10, has one of the molecule's own bonds open. It isn't taken as the bound molecule, as a reaction's path opens such a bond on its way. That can be easy, and a molecule that settles in that pose is held more firmly, and may face higher barriers, than is given.", "optB88-vdW": -0.72, "HSE06-D3(BJ)": -0.16}, {"member": "bare Cu(111)", "note": "Cu(hfac)₂ → Cu(hfac)* + hfac*. Its cell is the wider one. The bound molecule has a bond far longer than in the gas (Cu–O, by 26%), so it's only loosely called whole. The lowest pose, at -2.16 eV in r²SCAN+rVV10, has one of the molecule's own bonds open. It isn't taken as the bound molecule, as a reaction's path opens such a bond on its way. That can be easy, and a molecule that settles in that pose is held more firmly, and may face higher barriers, than is given.", "r²SCAN+rVV10": -1.86, "rev-vdW-DF2": -1.33, "optB88-vdW": -1.75}, {"member": "bare Ru(0001)", "note": "Cu(hfac)₂ → C₁₀HCuF₁₂O₄* + H*, by C–H scission. Another reaction is quicker, but mostly turns back (Cu(hfac)₂ → Cu(hfac)* + hfac*). Its cell is the wider one. The bound molecule comes within 2.8 Å of its periodic image, so its energy includes that contact. The bound molecule has a bond far longer than in the gas (Cu–O, by 25%), so it's only loosely called whole.", "r²SCAN+rVV10": -3.97, "rev-vdW-DF2": -3.24, "optB88-vdW": -3.09}, {"member": "methylated amorphous SiO₂ (a model of SiOCH), with 2.8 Si–CH₃ and 1.4 OH per nm²", "note": "O–H* + Cu(hfac)₂ → O–Cu(hfac)* + Hhfac. In r²SCAN+rVV10 its products lie 0.43 eV above that top, which can matter more to its rate. Its cell is the wider one.", "r²SCAN+rVV10": 0.0, "rev-vdW-DF2": 0.16, "optB88-vdW": -0.25, "HSE06-D3(BJ)": 0.03, "ωB97M-V": -0.08}]}, {"quantity": "the fastest reaction's barrier from the bound molecule, in eV", "methods_and_checks": ["Plane-wave PAW DFT on slabs in the DFT code. Learned potentials proposed the structures, r²SCAN+rVV10 converged them, and any other method is a single point on those. Energies have no zero-point terms. The fastest of the searched reactions is taken for each member, by transition-state theory at 250 °C and 10 Pa, so its sort can change along the series. No rate can exceed the gas's collisions with a site. A star marks what is bound to the surface, and an amorphous face is one small patch, whose sites may not be typical. A product can fall back until its by-product leaves, or until a further step uses it up, which is assumed to take a second. An H atom that splits off an arriving molecule on a metal is assumed not to return. This method's transition states missed our check against measurements: r²SCAN+rVV10 put 18 of 19, mostly of small molecules on silicon and metals, lower against the gas than experiments do, and was off by 0.38 eV on average (76% of their mean size, or 3.7 decades in a rate at 250 °C), and rev-vdW-DF2 by 0.30 eV (59%). A second check judged r²SCAN+rVV10's mean errors by pass marks that we fixed beforehand. Its measurements are mostly of small molecules, and its desorptions mostly of weakly bound ones, near 200 K. The 55 free-energy barriers to desorption from metals were 22% off, mostly too high, which passes, but is no better than guessing one value for all (rev-vdW-DF2 was 30% off, mostly too low, and misses). Without Au and Ag r²SCAN+rVV10's error is 32%, which would miss. The 31 on bare oxides and graphite were 18% off, which passes (rev-vdW-DF2 was 29% off, and misses). The 20 prefactors of desorption were 1.5 decades off, mostly too high, which only just passes, but is no better than guessing one value for all. The 16 free-energy barriers to a first reaction on metals were 26% off, mostly too low, which misses (rev-vdW-DF2 was 26% off, mostly too low, and misses). The 14 free-energy barriers to a layer's decomposition on metals were 51% off, mostly too high, which misses, and is no better than guessing one value for all (rev-vdW-DF2 was 50% off, and misses). The worst was four times too high, in a perfect layer that left its fragments no free site, and 3 more layers gave no value. The 10 chances that a precursor reacts at a collision were 4.2 decades off, too high in 8, which misses, and is no better than guessing one value for all (rev-vdW-DF2 was 4.0 decades off, too high in 8, and misses). About half of those references are our estimates from the dose that saturates a face, whereas the calculation is for its best site. The 12 chances that H₂ or CH₄ reacts at a collision with a metal were 1.6 decades off, too high in 12, which passes (rev-vdW-DF2 was 1.0 decades off, too high in 10, and passes). The 43 full layers' densities were 27% off, which misses. On metals the outcome was right for 42 of 43 molecules that react on heating, and 18 of 27 that leave whole, which misses. Another 5 of its slowest cases hadn't ended. No rate was checked for a precursor of Mo, Ru or Hf, on a native oxide, or for any precursor on a layer. These are calculated steps on ideal slabs, and no forecast of whether or where a film grows, even where the methods agree. A rule that we built on such steps called 22 of 50 published cases of selective deposition rightly (44%), where always saying “no selectivity” gets 25."], "members": [{"member": "amorphous Si₃N₄ with 4.3 NH₂ and 4.3 NH per nm²", "note": "N–H* + Cu(hfac)₂ → N–Cu(hfac)* + Hhfac. Its top has no imaginary vibration among the atoms that were moved, so it's very flat, or needs more of the face to move. Its saddle is very loose, or another motion's. In r²SCAN+rVV10 its products lie 0.77 eV above that top, which can matter more to its rate. Its cell is the wider one. The lowest pose, at -1.91 eV in r²SCAN+rVV10, has one of the molecule's own bonds open. It isn't taken as the bound molecule, as a reaction's path opens such a bond on its way. That can be easy, and a molecule that settles in that pose is held more firmly, and may face higher barriers, than is given.", "rev-vdW-DF2": 1.05, "optB88-vdW": 1.14, "HSE06-D3(BJ)": 1.46}, {"member": "bare Cu(111)", "note": "Cu(hfac)₂ → Cu(hfac)* + hfac*. Its cell is the wider one. The bound molecule has a bond far longer than in the gas (Cu–O, by 26%), so it's only loosely called whole. The lowest pose, at -2.16 eV in r²SCAN+rVV10, has one of the molecule's own bonds open. It isn't taken as the bound molecule, as a reaction's path opens such a bond on its way. That can be easy, and a molecule that settles in that pose is held more firmly, and may face higher barriers, than is given.", "r²SCAN+rVV10": 0.06, "rev-vdW-DF2": 0.03, "optB88-vdW": 0.05}, {"member": "bare Ru(0001)", "note": "Cu(hfac)₂ → C₁₀HCuF₁₂O₄* + H*, by C–H scission. Another reaction is quicker, but mostly turns back (Cu(hfac)₂ → Cu(hfac)* + hfac*). Its cell is the wider one. The bound molecule comes within 2.8 Å of its periodic image, so its energy includes that contact. The bound molecule has a bond far longer than in the gas (Cu–O, by 25%), so it's only loosely called whole.", "r²SCAN+rVV10": 1.56, "rev-vdW-DF2": 1.42, "optB88-vdW": 1.53}, {"member": "methylated amorphous SiO₂ (a model of SiOCH), with 2.8 Si–CH₃ and 1.4 OH per nm²", "note": "O–H* + Cu(hfac)₂ → O–Cu(hfac)* + Hhfac. In r²SCAN+rVV10 its products lie 0.43 eV above that top, which can matter more to its rate. Its cell is the wider one.", "r²SCAN+rVV10": 1.28, "rev-vdW-DF2": 1.15, "optB88-vdW": 1.25, "HSE06-D3(BJ)": 1.19, "ωB97M-V": 1.26}]}, {"quantity": "the fastest reaction's effective free-energy barrier G at 250 °C and 10 Pa, in eV, such that its rate for a site is (kT/h) exp(−G/kT)", "methods_and_checks": ["Plane-wave PAW DFT on slabs in the DFT code. Learned potentials proposed the structures, r²SCAN+rVV10 converged them, and any other method is a single point on those. Energies have no zero-point terms. The fastest of the searched reactions is taken for each member, by transition-state theory at 250 °C and 10 Pa, so its sort can change along the series. No rate can exceed the gas's collisions with a site. A star marks what is bound to the surface, and an amorphous face is one small patch, whose sites may not be typical. A product can fall back until its by-product leaves, or until a further step uses it up, which is assumed to take a second. An H atom that splits off an arriving molecule on a metal is assumed not to return. This method's transition states missed our check against measurements: r²SCAN+rVV10 put 18 of 19, mostly of small molecules on silicon and metals, lower against the gas than experiments do, and was off by 0.38 eV on average (76% of their mean size, or 3.7 decades in a rate at 250 °C), and rev-vdW-DF2 by 0.30 eV (59%). A second check judged r²SCAN+rVV10's mean errors by pass marks that we fixed beforehand. Its measurements are mostly of small molecules, and its desorptions mostly of weakly bound ones, near 200 K. The 55 free-energy barriers to desorption from metals were 22% off, mostly too high, which passes, but is no better than guessing one value for all (rev-vdW-DF2 was 30% off, mostly too low, and misses). Without Au and Ag r²SCAN+rVV10's error is 32%, which would miss. The 31 on bare oxides and graphite were 18% off, which passes (rev-vdW-DF2 was 29% off, and misses). The 20 prefactors of desorption were 1.5 decades off, mostly too high, which only just passes, but is no better than guessing one value for all. The 16 free-energy barriers to a first reaction on metals were 26% off, mostly too low, which misses (rev-vdW-DF2 was 26% off, mostly too low, and misses). The 14 free-energy barriers to a layer's decomposition on metals were 51% off, mostly too high, which misses, and is no better than guessing one value for all (rev-vdW-DF2 was 50% off, and misses). The worst was four times too high, in a perfect layer that left its fragments no free site, and 3 more layers gave no value. The 10 chances that a precursor reacts at a collision were 4.2 decades off, too high in 8, which misses, and is no better than guessing one value for all (rev-vdW-DF2 was 4.0 decades off, too high in 8, and misses). About half of those references are our estimates from the dose that saturates a face, whereas the calculation is for its best site. The 12 chances that H₂ or CH₄ reacts at a collision with a metal were 1.6 decades off, too high in 12, which passes (rev-vdW-DF2 was 1.0 decades off, too high in 10, and passes). The 43 full layers' densities were 27% off, which misses. On metals the outcome was right for 42 of 43 molecules that react on heating, and 18 of 27 that leave whole, which misses. Another 5 of its slowest cases hadn't ended. No rate was checked for a precursor of Mo, Ru or Hf, on a native oxide, or for any precursor on a layer. These are calculated steps on ideal slabs, and no forecast of whether or where a film grows, even where the methods agree. A rule that we built on such steps called 22 of 50 published cases of selective deposition rightly (44%), where always saying “no selectivity” gets 25."], "members": [{"member": "amorphous Si₃N₄ with 4.3 NH₂ and 4.3 NH per nm²", "note": "N–H* + Cu(hfac)₂ → N–Cu(hfac)* + Hhfac. Its top has no imaginary vibration among the atoms that were moved, so it's very flat, or needs more of the face to move. Its saddle is very loose, or another motion's. In r²SCAN+rVV10 its products lie 0.77 eV above that top, which can matter more to its rate. In r²SCAN+rVV10 that rate is 10^-1.4 s⁻¹. Its cell is the wider one. The lowest pose, at -1.91 eV in r²SCAN+rVV10, has one of the molecule's own bonds open. It isn't taken as the bound molecule, as a reaction's path opens such a bond on its way. That can be easy, and a molecule that settles in that pose is held more firmly, and may face higher barriers, than is given.", "r²SCAN+rVV10": 1.5, "HSE06-D3(BJ)": 1.59}, {"member": "bare Cu(111)", "note": "Cu(hfac)₂ → Cu(hfac)* + hfac*. No value is given, since a reaction is crossed far faster than any lasts, so that the rate would rest on what happens next. Even unreacted, the molecule stays bound for over a second. Its cell is the wider one. The bound molecule has a bond far longer than in the gas (Cu–O, by 26%), so it's only loosely called whole. The lowest pose, at -2.16 eV in r²SCAN+rVV10, has one of the molecule's own bonds open. It isn't taken as the bound molecule, as a reaction's path opens such a bond on its way. That can be easy, and a molecule that settles in that pose is held more firmly, and may face higher barriers, than is given."}, {"member": "bare Ru(0001)", "note": "Cu(hfac)₂ → C₁₀HCuF₁₂O₄* + H*, by C–H scission. Another reaction is quicker, but mostly turns back (Cu(hfac)₂ → Cu(hfac)* + hfac*). In r²SCAN+rVV10 that rate is 10^-0.3 s⁻¹. Even unreacted, the molecule stays bound for over a second. Its cell is the wider one. The bound molecule comes within 2.8 Å of its periodic image, so its energy includes that contact. The bound molecule has a bond far longer than in the gas (Cu–O, by 25%), so it's only loosely called whole.", "r²SCAN+rVV10": 1.39, "rev-vdW-DF2": 1.25, "optB88-vdW": 1.36}, {"member": "methylated amorphous SiO₂ (a model of SiOCH), with 2.8 Si–CH₃ and 1.4 OH per nm²", "note": "O–H* + Cu(hfac)₂ → O–Cu(hfac)* + Hhfac. In r²SCAN+rVV10 its products lie 0.43 eV above that top, which can matter more to its rate. In r²SCAN+rVV10 that rate is 10^-3.3 s⁻¹. Its cell is the wider one.", "r²SCAN+rVV10": 1.69, "rev-vdW-DF2": 1.85, "optB88-vdW": 1.44, "HSE06-D3(BJ)": 1.73, "ωB97M-V": 1.62}]}]}